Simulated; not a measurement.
{"material": "PtZn on β-Ga₂O₃(010)", "family": "contacts to zinc oxide and gallium oxide", "design": {"semiconductor": "beta-Ga2O3", "face": "(010)", "contact": "PtZn"}, "name": "PtZn on β-Ga₂O₃(010)", "semiconductor": "beta-Ga2O3", "semiconductor_face": "(010)", "contact": "PtZn", "contact_structure": "relaxed from COD 1522602", "contact_space_group": "P4/mmm", "spin": "none, so any magnetic order is left out", "terminating_element": null, "segregated_element": null, "method": "Periodic cells of alternating semiconductor and contact, each with two interfaces and its own orientation of the contact, which takes the strain. The learned potential PET-MAD chose each cell's endings and arrangement. The DFT code then relaxed all but the semiconductor's middle in r²SCAN (PAW, 480 eV). A barrier joins r²SCAN's Fermi level to the bulk's HSE06 band edges through the electrostatic potential in that middle. It and the interface energy are means of the cell's two interfaces. The interface energy is against the bulk semiconductor and the strained contact, whose strain energy is the learned potential's, at the chemical potentials given, which are in the middle of any range that is left free, and against the pure element for any added atoms. That with no reservoir has each cell at the potentials that favour it least, of those that the two crystals allow. A relaxation has settled once its forces are under 0.12 eV/Å and the next step promises under 0.03 eV, or once they are under 0.35 eV/Å and two steps have gained under 0.03 eV.", "check_against_measurements": {"summary": "This method failed its comparison with measurements on such contacts. Against published electron barriers of 28 contacts on ZnO and β-Ga₂O₃, it was 0.57 eV off (root mean square), and 0.28 eV too low on average. The difference between two contacts was 0.75 eV off, which is worse than the 0.25 eV of predicting none, as it makes barriers vary with the metal far more than measured ones do. Compounds and interface energies are unchecked. That comparison came before the search was made to favour stoichiometric faces, and a rerun of most of its cases was still worse than predicting none. The calculated gaps of ZnO and β-Ga₂O₃ are only 2.50 and 4.19 eV, against a measured 3.35 (as quoted in Allen's thesis, University of Canterbury, 2008) and 4.88 (as quoted by Mock et al., Physical Review B 96, 245205, 2017), so hole barriers are probably too low. So these values are this method's, and aren't known to be a real contact's.", "properties": {}}, "notes": ["with one cell, the barrier is that of the arrangement found, and another search could give a different one", "every interface is clean and at 0 K; the search lets the outer 3 to 4 Å of each crystal mix, which for a reactive metal can take up most or all of the contact, as that may be only 11 Å thick", "the search is short and can miss the lowest arrangement, and the barriers have no image lowering or band bending", "the k-mesh is shifted to leave out the zone's centre, so states at a band's very edge aren't sampled; a negative barrier means that the Fermi level lies in the band, and its size is rough", "in choosing the cells, any more or less O than a stoichiometric face has was priced at whichever end of the semiconductor's range of chemical potentials favours it least"], "caution": "Some of these results are doubtful; see the notes after them.", "electron_barrier_eV": 0.46, "hole_barrier_eV": 3.72, "hse06_band_gap_eV": 4.19, "interface_energy_J_per_m2": 1.83, "interface_energy_with_no_reservoir_J_per_m2": 2.41, "values_are": "means over the cells", "cells_without_a_result": 0, "barrier_standard_error_eV": 0.27, "barrier_standard_error_is": "from the 0.27 eV by which such a contact's cells usually scatter", "chemical_potentials_against_the_elements_eV": {"Ga": -2.61, "O": -1.74, "Pt": -0.63, "Zn": -0.63}, "cells": [{"contact_face": "(001)", "contact_strains_percent": [4.2, 1.7], "area_angstrom2": 69.1, "formula": "Ga68O102Pt32Zn40", "electron_barrier_eV": 0.46, "hole_barrier_eV": 3.72, "interface_energy_J_per_m2": 1.83, "k_mesh": [6, 2, 1], "largest_force_eV_per_angstrom": 0.059, "relaxation_settled": true, "thickest_mixed_layer_angstrom": 0.0, "contact_atoms": 72, "contact_atoms_over_3.6_angstrom_from_the_semiconductors": 52, "structure_from_the_learned_potential": {"lattice_angstrom": [[5.808, 0.0, 0.0], [2.884, 11.902, 0.0], [0.016, -2.974, 41.567]], "species": ["Zn", "Zn", "Zn", "Zn", "Zn", "Zn", "Zn", "Zn", "Pt", "Pt", "Pt", "Pt", "Pt", "Pt", "Pt", "Pt", "Zn", "Zn", "Zn", "Zn", "Zn", "Zn", "Zn", "Zn", "O", "O", "Ga", "Ga", "O", "O", "O", "O", "Ga", "Ga", "O", "O", "Ga", "Ga", "Ga", "Ga", "O", "O", "O", "O", "O", "O", "Ga", "Ga", "O", "O", "O", "O", "Ga", "Ga", "O", "O", "O", "O", "Ga", "Ga", "Ga", "Ga", "O", "O", "Ga", "Ga", "Ga", "Ga", "O", "O", "O", "O", "O", "O", "Ga", "Ga", "Ga", "Ga", "O", "O", "O", "O", "O", "O", "Ga", "Ga", "Ga", "Ga", "O", "O", "O", "O", "O", "O", "Ga", "Ga", "Ga", "Ga", "O", "O", "O", "O", "O", "O", "Ga", "Ga", "Ga", "Ga", "O", "O", "O", "O", "O", "O", "Ga", "Ga", "Ga", "Ga", "O", "O", "O", "O", "O", "O", "Ga", "Ga", "Ga", "Ga", "O", "O", "O", "O", "O", "O", "Ga", "Ga", "Ga", "Ga", "O", "O", "O", "O", "O", "O", "Ga", "Ga", "Ga", "Ga", "O", "O", "O", "O", "O", "O", "O", "O", "Ga", "Ga", "Ga", "Ga", "O", "O", "O", "O", "Ga", "Ga", "O", "O", "O", "O", "Ga", "Ga", "O", "O", "O", "O", "O", "O", "Ga", "Ga", "Ga", "Ga", "O", "O", "Ga", "Ga", "O", "O", "O", "O", "Ga", "Ga", "O", "O", "Zn", "Zn", "Zn", "Zn", "Zn", "Zn", "Zn", "Zn", "Pt", "Pt", "Pt", "Pt", "Pt", "Pt", "Pt", "Pt", "Zn", "Zn", "Zn", "Zn", "Zn", "Zn", "Zn", "Zn", "Pt", "Pt", "Pt", "Pt", "Pt", "Pt", "Pt", "Pt", "Zn", "Zn", "Zn", "Zn", "Zn", "Zn", "Zn", "Zn", "Pt", "Pt", "Pt", "Pt", "Pt", "Pt", "Pt", "Pt"], "cartesian_positions_angstrom": [[-0.0, 0.012, -17.581], [2.902, 0.011, -17.544], [2.91, 8.863, -17.496], [5.785, 3.045, -17.533], [5.771, 8.874, -17.485], [2.915, 3.034, -17.522], [5.776, 5.95, -17.403], [2.914, 5.931, -17.402], [1.427, 1.508, -15.97], [7.265, 10.406, -15.965], [4.312, 10.399, -15.888], [4.379, 1.52, -15.905], [1.431, 4.449, -15.722], [7.263, 7.445, -15.719], [4.364, 4.425, -15.669], [4.329, 7.471, -15.664], [2.849, 2.852, -14.325], [-0.004, 0.007, -14.345], [5.845, 9.048, -14.326], [2.909, 0.004, -14.337], [2.884, 5.99, -14.164], [5.806, 5.902, -14.163], [2.8, 9.026, -14.098], [5.889, 2.877, -14.098], [2.9, 2.336, -12.385], [5.792, 9.57, -12.384], [4.318, 0.96, -12.392], [4.374, 10.942, -12.397], [2.879, 9.785, -12.244], [5.813, 2.118, -12.246], [2.894, 5.865, -12.203], [5.808, 6.038, -12.202], [5.687, 7.829, -11.792], [3.004, 4.076, -11.788], [4.313, 0.012, -10.772], [4.381, 11.89, -10.776], [7.502, 10.008, -10.733], [1.188, 1.892, -10.733], [2.874, 6.932, -10.671], [5.818, 4.969, -10.672], [7.179, 8.024, -10.638], [1.512, 3.877, -10.636], [4.268, 4.026, -10.468], [4.424, 7.874, -10.47], [2.741, 2.064, -9.218], [5.95, 9.836, -9.219], [4.302, 1.038, -9.208], [4.389, 10.863, -9.211], [2.771, 9.989, -9.168], [5.92, 1.912, -9.168], [2.821, 5.952, -9.113], [5.875, 5.949, -9.114], [2.997, 4.02, -8.967], [5.695, 7.881, -8.969], [4.295, 0.058, -7.649], [4.4, 11.844, -7.651], [7.126, 8.043, -7.615], [1.566, 3.858, -7.614], [2.878, 7.02, -7.594], [5.813, 4.881, -7.595], [7.361, 10.048, -7.617], [1.33, 1.853, -7.618], [4.219, 3.978, -7.537], [4.472, 7.923, -7.539], [4.349, 10.836, -6.089], [4.342, 1.066, -6.088], [2.979, 4.05, -6.024], [5.711, 7.851, -6.025], [2.734, 9.962, -6.101], [5.957, 1.94, -6.102], [5.932, 9.843, -6.113], [2.759, 2.057, -6.112], [2.835, 5.987, -6.086], [5.861, 5.915, -6.086], [5.802, 4.873, -4.557], [2.89, 7.029, -4.557], [7.328, 10.013, -4.557], [1.364, 1.888, -4.557], [4.192, 3.996, -4.557], [4.5, 7.906, -4.557], [1.58, 3.888, -4.557], [7.111, 8.013, -4.557], [4.309, 0.045, -4.557], [4.382, 11.857, -4.557], [4.339, 10.824, -3.038], [4.352, 1.078, -3.038], [2.982, 4.062, -3.038], [5.709, 7.839, -3.038], [2.729, 9.947, -3.038], [5.962, 1.955, -3.038], [5.926, 9.839, -3.038], [2.766, 2.062, -3.038], [2.847, 5.996, -3.038], [5.844, 5.906, -3.038], [5.802, 4.873, -1.519], [2.89, 7.029, -1.519], [7.328, 10.013, -1.519], [1.364, 1.888, -1.519], [4.192, 3.996, -1.519], [4.5, 7.906, -1.519], [1.58, 3.888, -1.519], [7.111, 8.013, -1.519], [4.309, 0.045, -1.519], [4.382, 11.857, -1.519], [4.339, 10.824, 0.0], [4.352, 1.078, 0.0], [2.982, 4.062, 0.0], [5.709, 7.839, 0.0], [2.729, 9.947, 0.0], [5.962, 1.955, 0.0], [5.926, 9.839, 0.0], [2.766, 2.062, 0.0], [2.847, 5.996, 0.0], [5.844, 5.906, 0.0], [5.802, 4.873, 1.519], [2.89, 7.029, 1.519], [7.328, 10.013, 1.519], [1.364, 1.888, 1.519], [4.192, 3.996, 1.519], [4.5, 7.906, 1.519], [1.58, 3.888, 1.519], [7.111, 8.013, 1.519], [4.309, 0.045, 1.519], [4.382, 11.857, 1.519], [4.339, 10.824, 3.038], [4.352, 1.078, 3.038], [2.982, 4.062, 3.038], [5.709, 7.839, 3.038], [2.729, 9.947, 3.038], [5.962, 1.955, 3.038], [5.926, 9.839, 3.038], [2.766, 2.062, 3.038], [2.847, 5.996, 3.038], [5.844, 5.906, 3.038], [5.802, 4.873, 4.557], [2.89, 7.029, 4.557], [7.328, 10.013, 4.557], [1.364, 1.888, 4.557], [4.192, 3.996, 4.557], [4.5, 7.906, 4.557], [1.58, 3.888, 4.557], [7.111, 8.013, 4.557], [4.309, 0.045, 4.557], [4.382, 11.857, 4.557], [4.349, 10.836, 6.088], [4.342, 1.065, 6.089], [2.98, 4.05, 6.025], [5.712, 7.852, 6.024], [2.733, 9.964, 6.102], [5.957, 1.941, 6.1], [5.932, 9.844, 6.112], [2.76, 2.058, 6.113], [2.836, 5.987, 6.086], [5.861, 5.916, 6.085], [4.473, 7.922, 7.537], [4.219, 3.98, 7.54], [1.33, 1.856, 7.616], [7.36, 10.048, 7.618], [2.879, 7.019, 7.595], [5.814, 4.883, 7.594], [7.127, 8.042, 7.615], [1.566, 3.86, 7.615], [4.401, 11.847, 7.648], [4.296, 0.058, 7.652], [5.695, 7.884, 8.967], [2.997, 4.021, 8.971], [5.875, 5.952, 9.113], [2.822, 5.953, 9.115], [5.92, 1.915, 9.167], [2.773, 9.991, 9.167], [4.391, 10.866, 9.207], [4.303, 1.039, 9.211], [5.951, 9.839, 9.215], [2.742, 2.065, 9.221], [4.427, 7.875, 10.466], [4.267, 4.031, 10.471], [1.513, 3.88, 10.638], [7.182, 8.028, 10.64], [5.818, 4.972, 10.671], [2.876, 6.935, 10.672], [1.191, 1.896, 10.731], [7.509, 10.009, 10.734], [4.383, 11.893, 10.771], [4.316, 0.012, 10.776], [5.687, 7.832, 11.791], [3.004, 4.078, 11.795], [5.808, 6.042, 12.199], [2.894, 5.868, 12.203], [5.816, 2.121, 12.244], [2.888, 9.785, 12.242], [4.322, 0.962, 12.395], [4.38, 10.949, 12.392], [2.904, 2.335, 12.385], [5.794, 9.571, 12.386], [5.897, 2.876, 14.098], [2.807, 9.039, 14.099], [5.814, 5.917, 14.162], [2.89, 6.007, 14.164], [2.904, -0.0, 14.34], [2.85, 2.854, 14.326], [0.006, -0.003, 14.346], [5.849, 9.06, 14.326], [4.371, 4.437, 15.658], [4.336, 7.483, 15.668], [1.437, 4.464, 15.715], [7.269, 7.46, 15.722], [4.386, 1.51, 15.889], [4.319, 10.387, 15.908], [1.432, 1.5, 15.967], [7.272, 10.396, 15.975], [5.784, 5.98, 17.404], [2.923, 5.96, 17.403], [2.927, 3.037, 17.485], [5.783, 8.876, 17.528], [5.788, 3.048, 17.496], [2.913, 8.864, 17.539], [2.913, -0.003, 17.547], [0.005, -0.004, 17.585], [7.248, 10.397, 19.17], [4.35, 10.397, 19.192], [1.461, 1.529, 19.129], [1.454, 4.503, 19.076], [7.255, 7.398, 19.13], [4.36, 1.528, 19.158], [4.357, 4.504, 19.116], [4.353, 7.396, 19.154], [5.807, 8.894, 20.793], [2.891, 8.896, 20.792], [0.015, 0.04, 20.777], [5.827, 3.018, 20.764], [5.822, 5.913, 20.804], [2.906, 0.042, 20.776], [2.892, 3.022, 20.765], [2.887, 5.917, 20.804], [7.249, 10.44, 22.375], [4.351, 10.439, 22.398], [1.461, 1.534, 22.436], [1.454, 4.43, 22.489], [7.255, 7.406, 22.436], [4.363, 1.537, 22.412], [4.359, 4.429, 22.45], [4.356, 7.408, 22.408]]}, "structure_relaxed_in_r2scan": {"lattice_angstrom": [[5.808, 0.0, 0.0], [2.884, 11.902, 0.0], [0.015, -2.949, 41.469]], "species": ["Zn", "Zn", "Zn", "Zn", "Zn", "Zn", "Zn", "Zn", "Pt", "Pt", "Pt", "Pt", "Pt", "Pt", "Pt", "Pt", "Zn", "Zn", "Zn", "Zn", "Zn", "Zn", "Zn", "Zn", "O", "O", "Ga", "Ga", "O", "O", "O", "O", "Ga", "Ga", "O", "O", "Ga", "Ga", "Ga", "Ga", "O", "O", "O", "O", "O", "O", "Ga", "Ga", "O", "O", "O", "O", "Ga", "Ga", "O", "O", "O", "O", "Ga", "Ga", "Ga", "Ga", "O", "O", "Ga", "Ga", "Ga", "Ga", "O", "O", "O", "O", "O", "O", "Ga", "Ga", "Ga", "Ga", "O", "O", "O", "O", "O", "O", "Ga", "Ga", "Ga", "Ga", "O", "O", "O", "O", "O", "O", "Ga", "Ga", "Ga", "Ga", "O", "O", "O", "O", "O", "O", "Ga", "Ga", "Ga", "Ga", "O", "O", "O", "O", "O", "O", "Ga", "Ga", "Ga", "Ga", "O", "O", "O", "O", "O", "O", "Ga", "Ga", "Ga", "Ga", "O", "O", "O", "O", "O", "O", "Ga", "Ga", "Ga", "Ga", "O", "O", "O", "O", "O", "O", "Ga", "Ga", "Ga", "Ga", "O", "O", "O", "O", "O", "O", "O", "O", "Ga", "Ga", "Ga", "Ga", "O", "O", "O", "O", "Ga", "Ga", "O", "O", "O", "O", "Ga", "Ga", "O", "O", "O", "O", "O", "O", "Ga", "Ga", "Ga", "Ga", "O", "O", "Ga", "Ga", "O", "O", "O", "O", "Ga", "Ga", "O", "O", "Zn", "Zn", "Zn", "Zn", "Zn", "Zn", "Zn", "Zn", "Pt", "Pt", "Pt", "Pt", "Pt", "Pt", "Pt", "Pt", "Zn", "Zn", "Zn", "Zn", "Zn", "Zn", "Zn", "Zn", "Pt", "Pt", "Pt", "Pt", "Pt", "Pt", "Pt", "Pt", "Zn", "Zn", "Zn", "Zn", "Zn", "Zn", "Zn", "Zn", "Pt", "Pt", "Pt", "Pt", "Pt", "Pt", "Pt", "Pt"], "cartesian_positions_angstrom": [[-0.011, 0.002, -17.575], [2.909, -0.005, -17.543], [2.905, 8.838, -17.425], [5.779, 3.026, -17.486], [5.78, 8.852, -17.428], [2.911, 3.021, -17.492], [5.767, 5.94, -17.316], [2.918, 5.938, -17.319], [1.43, 1.476, -15.954], [7.266, 10.421, -15.928], [4.325, 10.398, -15.873], [4.359, 1.507, -15.883], [1.431, 4.426, -15.673], [7.252, 7.455, -15.632], [4.337, 4.41, -15.592], [4.344, 7.477, -15.565], [2.822, 2.811, -14.278], [0.002, 0.011, -14.342], [5.861, 9.092, -14.277], [2.9, 0.005, -14.297], [2.872, 5.978, -14.133], [5.814, 5.878, -14.134], [2.82, 9.042, -14.093], [5.862, 2.851, -14.112], [2.797, 2.269, -12.229], [5.881, 9.614, -12.234], [4.265, 0.952, -12.357], [4.419, 10.948, -12.359], [2.94, 9.767, -12.203], [5.751, 2.13, -12.22], [2.875, 5.882, -12.164], [5.807, 6.031, -12.17], [5.69, 7.823, -11.8], [2.999, 4.078, -11.824], [4.311, -0.005, -10.734], [4.38, 11.905, -10.737], [7.487, 9.993, -10.776], [1.208, 1.91, -10.789], [2.873, 6.941, -10.655], [5.815, 4.96, -10.662], [7.164, 8.013, -10.583], [1.526, 3.891, -10.596], [4.255, 4.03, -10.476], [4.43, 7.874, -10.461], [2.768, 2.069, -9.137], [5.925, 9.833, -9.135], [4.326, 1.042, -9.2], [4.368, 10.862, -9.201], [2.747, 9.989, -9.165], [5.948, 1.912, -9.174], [2.823, 5.955, -9.091], [5.866, 5.944, -9.095], [2.998, 4.021, -8.99], [5.694, 7.879, -8.98], [4.305, 0.057, -7.636], [4.388, 11.847, -7.637], [7.119, 8.034, -7.58], [1.573, 3.867, -7.583], [2.876, 7.014, -7.588], [5.815, 4.886, -7.591], [7.344, 10.045, -7.638], [1.348, 1.859, -7.642], [4.218, 3.99, -7.531], [4.472, 7.911, -7.526], [4.341, 10.836, -6.097], [4.351, 1.068, -6.096], [2.978, 4.044, -6.045], [5.714, 7.856, -6.043], [2.722, 9.971, -6.094], [5.971, 1.932, -6.096], [5.925, 9.848, -6.076], [2.767, 2.055, -6.076], [2.834, 5.983, -6.069], [5.857, 5.917, -6.071], [5.802, 4.873, -4.557], [2.89, 7.029, -4.557], [7.328, 10.013, -4.557], [1.364, 1.888, -4.557], [4.192, 3.996, -4.557], [4.5, 7.906, -4.557], [1.58, 3.888, -4.557], [7.111, 8.013, -4.557], [4.309, 0.045, -4.557], [4.382, 11.857, -4.557], [4.339, 10.824, -3.038], [4.352, 1.078, -3.038], [2.982, 4.062, -3.038], [5.709, 7.839, -3.038], [2.729, 9.947, -3.038], [5.962, 1.955, -3.038], [5.926, 9.839, -3.038], [2.766, 2.062, -3.038], [2.847, 5.996, -3.038], [5.844, 5.906, -3.038], [5.802, 4.873, -1.519], [2.89, 7.029, -1.519], [7.328, 10.013, -1.519], [1.364, 1.888, -1.519], [4.192, 3.996, -1.519], [4.5, 7.906, -1.519], [1.58, 3.888, -1.519], [7.111, 8.013, -1.519], [4.309, 0.045, -1.519], [4.382, 11.857, -1.519], [4.339, 10.824, 0.0], [4.352, 1.078, 0.0], [2.982, 4.062, 0.0], [5.709, 7.839, 0.0], [2.729, 9.947, 0.0], [5.962, 1.955, 0.0], [5.926, 9.839, 0.0], [2.766, 2.062, 0.0], [2.847, 5.996, 0.0], [5.844, 5.906, 0.0], [5.802, 4.873, 1.519], [2.89, 7.029, 1.519], [7.328, 10.013, 1.519], [1.364, 1.888, 1.519], [4.192, 3.996, 1.519], [4.5, 7.906, 1.519], [1.58, 3.888, 1.519], [7.111, 8.013, 1.519], [4.309, 0.045, 1.519], [4.382, 11.857, 1.519], [4.339, 10.824, 3.038], [4.352, 1.078, 3.038], [2.982, 4.062, 3.038], [5.709, 7.839, 3.038], [2.729, 9.947, 3.038], [5.962, 1.955, 3.038], [5.926, 9.839, 3.038], [2.766, 2.062, 3.038], [2.847, 5.996, 3.038], [5.844, 5.906, 3.038], [5.802, 4.873, 4.557], [2.89, 7.029, 4.557], [7.328, 10.013, 4.557], [1.364, 1.888, 4.557], [4.192, 3.996, 4.557], [4.5, 7.906, 4.557], [1.58, 3.888, 4.557], [7.111, 8.013, 4.557], [4.309, 0.045, 4.557], [4.382, 11.857, 4.557], [4.34, 10.835, 6.097], [4.351, 1.065, 6.098], [2.978, 4.045, 6.043], [5.714, 7.858, 6.046], [2.72, 9.971, 6.097], [5.97, 1.93, 6.095], [5.924, 9.848, 6.076], [2.767, 2.054, 6.076], [2.835, 5.984, 6.071], [5.857, 5.919, 6.069], [4.474, 7.91, 7.532], [4.22, 3.991, 7.526], [1.349, 1.858, 7.638], [7.343, 10.041, 7.643], [2.877, 7.014, 7.592], [5.816, 4.888, 7.589], [7.119, 8.032, 7.585], [1.573, 3.869, 7.58], [4.386, 11.846, 7.637], [4.304, 0.053, 7.638], [5.694, 7.881, 8.991], [2.999, 4.02, 8.981], [5.87, 5.948, 9.092], [2.826, 5.955, 9.096], [5.946, 1.91, 9.167], [2.744, 9.99, 9.176], [4.366, 10.86, 9.202], [4.325, 1.038, 9.203], [5.924, 9.834, 9.138], [2.767, 2.065, 9.136], [4.438, 7.87, 10.478], [4.262, 4.028, 10.462], [1.528, 3.889, 10.585], [7.168, 8.009, 10.598], [5.82, 4.961, 10.656], [2.878, 6.94, 10.664], [1.205, 1.909, 10.778], [7.487, 9.991, 10.792], [4.382, 11.907, 10.736], [4.314, -0.004, 10.74], [5.695, 7.824, 11.826], [3.003, 4.077, 11.802], [5.818, 6.02, 12.166], [2.886, 5.869, 12.172], [5.755, 2.133, 12.207], [2.943, 9.772, 12.224], [4.274, 0.954, 12.362], [4.429, 10.95, 12.36], [2.814, 2.288, 12.24], [5.897, 9.632, 12.233], [5.875, 2.859, 14.098], [2.834, 9.05, 14.118], [5.824, 5.922, 14.136], [2.883, 6.022, 14.138], [2.912, -0.006, 14.301], [2.836, 2.809, 14.282], [0.003, -0.012, 14.348], [5.874, 9.09, 14.282], [4.352, 4.424, 15.571], [4.359, 7.49, 15.597], [1.444, 4.446, 15.637], [7.265, 7.474, 15.677], [4.371, 1.503, 15.878], [4.338, 10.394, 15.889], [1.431, 1.48, 15.934], [7.266, 10.424, 15.96], [5.779, 5.962, 17.326], [2.929, 5.96, 17.322], [2.917, 3.048, 17.434], [5.786, 8.878, 17.498], [5.792, 3.063, 17.431], [2.917, 8.874, 17.492], [2.904, 0.004, 17.55], [0.016, -0.003, 17.581], [7.248, 10.397, 19.148], [4.35, 10.39, 19.172], [1.455, 1.566, 19.1], [1.453, 4.51, 19.002], [7.256, 7.392, 19.055], [4.361, 1.558, 19.102], [4.354, 4.509, 19.032], [4.349, 7.394, 19.08], [5.806, 8.869, 20.749], [2.893, 8.876, 20.743], [0.011, 0.074, 20.733], [5.819, 3.054, 20.732], [5.815, 5.899, 20.74], [2.906, 0.081, 20.727], [2.897, 3.051, 20.736], [2.893, 5.897, 20.744], [7.246, 10.462, 22.304], [4.348, 10.455, 22.328], [1.456, 1.559, 22.422], [1.451, 4.44, 22.474], [7.257, 7.384, 22.376], [4.363, 1.556, 22.397], [4.358, 4.442, 22.444], [4.351, 7.392, 22.374]]}}], "notes_on_the_results": {"notes": ["the search could add or remove atoms at the chemical potentials given, as if from a reservoir, and the interface energy includes what that gained; had the two crystals been their only source, with pure elements left over, the same cells would give 2.41 J/m², or less if those elements reacted in turn", "the valence edge is the highest level on the k-mesh, without spin–orbit coupling, so the gap and the hole barrier may be a little over this method's converged values"]}, "run_times": ["structure search with the learned potential PET-MAD (242 atoms): 687 s on 16 vCPUs (AMD EPYC).", "r²SCAN relaxation (242 atoms): 519 s on 16 vCPUs (AMD EPYC).", "r²SCAN single point (242 atoms): 898 s on 60 vCPUs (Intel Xeon)."]}